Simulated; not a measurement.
{"formula": "BaCa2IrO5", "space_group": "Immm", "property": "Mössbauer parameters", "of": {"nucleus": "193Ir"}, "method": {"name": "r²SCAN", "program": "dft", "known_error": "These runs use's own PAW data, which differ from the ground state's."}, "notes": ["Spin–orbit coupling is left out, which can move the gradients at and beside Ir. In our tests it moved some heavy elements' by next to nothing, and Bi's in Bi₂Se₃ by over half."], "structure": {"cell": {"a": 3.791, "b": 5.825, "c": 11.329}, "sites": [["Ba", "2a", 0, 0, 0], ["Ca", "4j", 0.5, 0, 0.2851], ["Ir", "2c", 0.5, 0.5, 0], ["O", "2d", 0.5, 0, 0.5], ["O", "8l", 0, 0.2341, 0.364]], "relaxed_in": "r²SCAN", "starting_structure": "a calculated one from the Alexandria database"}, "values": {"sites": {"Ir": {"isomer_shift_mm_per_s": -0.91, "quadrupole_splitting_mm_per_s": 2.1, "Vzz_1e21_V_per_m2": 13.6, "asymmetry": 0.13, "Vzz_axis": "along a (towards a neighbouring O)"}}}, "ground_state": {"method": "r²SCAN", "program": "dft", "energy_above_hull_meV_per_atom": 52, "magnetic_order": "none"}, "notes_on_the_results": {"notes": ["The parameters are for atoms at rest. Velocities are for the γ ray of 73 keV. The splitting has the sign of eQVzz, for the ground level's tabulated quadrupole moment Q of +751 mb (Stone, IAEA, INDC(NDS)-0833, 2021).", "By Löwdin's projections in the DFT code, Ir's d orbitals hold 7.05 electrons, and dxy + dx²−y² − (dxz + dyz)/2 − dz² is +0.35, with z along the axis of Vzz. These counts move charge from anions to cations, so they compare only between sites with like neighbours, and to about 0.03 electron. A positive imbalance makes Vzz more positive, but uneven p orbitals, which aren't counted, often outweigh it.", "The isomer shift is against Ir metal, from the density at the nucleus by a straight line that is fitted to the measured shifts of 7 sites. So few sites make the known error itself unsure, and five of them are complex ions, which we calculated in salts of our own choice.", "The remaining notes are on the crystal's structure and ground state.", "Spin–orbit coupling takes the ground state's density of states at the Fermi level from 0.21 to 0.26 per eV per atom."]}, "run_times": {"this_property": ["r²SCAN single point with electric field gradients (9 atoms, 3,000 k-points): 1.8 min on 4 vCPUs (Intel Xeon).", "r²SCAN single point with electric field gradients on a coarser k-mesh as a check (9 atoms, 1,536 k-points): 43 s on 4 vCPUs (Intel Xeon).", "r²SCAN single point (9 atoms, 648 k-points, spin-polarised): 30 s on 16 vCPUs (AMD EPYC).", "Together these used 18 vCPU-minutes."]}}